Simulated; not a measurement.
{"formula": "Ba2Ag(BO3)2", "space_group": "C2/m", "property": "refractive index and optical absorption", "method": {"name": "r²SCAN by independent particles, moved to HSE06's gap, without excitons, local fields, phonons or spin–orbit coupling", "program": "dft", "known_error": "We have no test on magnets, and in our tests on 54 other crystals with direct gaps over 1.2 eV, it missed the refractive index measured below the gap by 3% on average."}, "notes": ["The onsets share the error of HSE06's gap. We have no test on such magnets, and in our tests on 44 magnetic insulators of 3d metals HSE06 missed the measured gap by 0.7 eV on average.", "The remaining notes are on the crystal's structure and ground state.", "r²SCAN can choose the wrong magnetic order, or give one to a crystal that really has none."], "caution": "Some of these results are doubtful; see the notes after them.", "structure": {"cell": {"a": 10.589, "b": 5.175, "c": 6.362, "beta": 115.42}, "sites": [["Ag", "2a", 0, 0, 0], ["Ba", "4i", 0.1963, 0, 0.7003], ["B", "4i", 0.481, 0, 0.2366], ["O", "4i", 0.3405, 0, 0.1606], ["O", "8j", 0.0594, 0.2729, 0.2813]], "relaxed_in": "r²SCAN", "starting_structure": "a calculated one from the Open Quantum Materials Database"}, "values": {"refractive_index_at_long_wavelengths": 2.23, "electronic_permittivity": 5.26, "refractive_index_at_589_nm": 3.16, "refractive_index_at_589_nm_by_polarisation": {"along b": 5.67, "at 5° from a": 1.8, "nearly perpendicular to the ab plane": 2.0}, "birefringence_at_long_wavelengths": 1.22, "birefringence_at_589_nm": 3.873, "abbe_number": null, "onset_of_direct_absorption_at_1_per_μm_eV": 2.05, "onset_above_band_gap_eV": 0.08, "onset_of_direct_absorption_at_10_per_μm_eV": 2.05, "direct_absorption_at_589_nm_per_μm": 60, "efficiency_of_an_ideal_solar_cell_0.5_μm_thick_by_direct_absorption_percent": 20.8}, "ground_state": {"method": "r²SCAN", "program": "dft", "energy_above_hull_meV_per_atom": 0, "magnetic_order": "antiferromagnetic"}, "notes_on_the_results": {"notes": ["Every transition is moved up by 1.39 eV, which makes the least direct gap 2.05 eV, as in HSE06. The band gap in HSE06 is 1.97 eV, and without phonons nothing is absorbed between the two.", "The transition across r²SCAN's least direct gap is weak: its Kane energy 2|p|²/m is 0.79 eV, as a mean over polarisations. No transition at that point up to 3.0 eV higher has a mean Kane energy of 1 eV. But absorption is strong just above that gap, so the transition across the least direct gap doesn't describe the edge.", "Some polarisation reaches 1 per μm at 2.05 eV, and at 3.70 eV all of them do, a spread of 1.66 eV. The first polarisation lies along b and the last at 14° from a, 90° apart.", "Up to 9 eV, the mean ε₂, smoothed by 0.1 eV, has 5 peaks, of which the lowest in energy and the most prominent are 19 at 2.1 eV, 1.0 at 3.2 eV, 1.1 at 4.0 eV and 1.6 at 4.9 eV.", "Light of 589 nm lies above the direct gap, so the index there is the real part of a complex one, which we haven't tested and which can change fast with the wavelength. The mean index doesn't rise from 656 nm to 486, where it is 3.15 and 1.47, so it has no Abbe number.", "The mean indices, the absorption, its onsets and the efficiency are from n and k averaged over the three principal polarisations, whose permittivities are the eigenvalues of the complex tensor. The electronic permittivity is the mean of those eigenvalues in the static limit, and so needn't be the mean index squared. At 589 nm the three polarisations have indices of 1.80, 2.00 and 5.67, and coefficients 4πk/λ of 0.05, 0.04 and 181 per μm. The onsets that are given for single polarisations are for linear ones, which needn't be these. Where the polarisations differ much, a real film or powder can be far from their mean, depending on its grains' size and orientation. Strong transitions at lower photon energies push at least one polarisation's ε₁ near or below zero there. Local fields and those transitions' lifetimes would move and weaken that resonance, so the values at this wavelength are only rough.", "Sunlight (AM1.5G) offers 15.4 mA/cm² above the band gap of 1.97 eV, of which a film 500 nm thick on a mirror, with no reflection at its front, absorbs 13.6 by direct transitions. With only the radiative loss of a perfect absorber with that gap, a film's efficiency would be 20.8%. That is as uncertain as the absorption near the edge.", "Part of the solar current comes from photon energies at which a polarisation has a negative ε₁, and a flat face would reflect over 90% of its light. Leaving those k out would lower the efficiency from 20.8 to 18.3%.", "The shift exceeds the gap that it corrects, so the strength of the absorption near the edge is uncertain. Where that absorption is strong, the index is uncertain too, even at long wavelengths. In a magnet one shift for all transitions is crude, and those within an ion's own shell, which colour many such crystals, are missing. Local fields, which are strong in a molecule or a molecular ion, would lower the index most along its bonds, and can halve the birefringence.", "The remaining notes are on the crystal's structure and ground state.", "Without a U, the gap in r²SCAN of a compound with moments on an open d shell can be several times too narrow."]}, "run_times": {"this_property": ["HSE06 single point with band energies (22 atoms, 24 k-points, bands at 8 k-points, spin-polarised): 37 s on 16 vCPUs (AMD EPYC).", "r²SCAN single point with independent-particle optics (22 atoms, 126 k-points, 168 bands, k·p interpolation between the k-points, spin-polarised): 1.8 min on 16 vCPUs (AMD EPYC).", "r²SCAN single point with independent-particle optics (22 atoms, 126 k-points, 1 k-point for the optics, 49 empty bands, spin-polarised): 65 s on 16 vCPUs (AMD EPYC).", "Together these used 55 vCPU-minutes."]}}